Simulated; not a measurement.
{"formula": "Sc2CoCuIn4", "space_group": "Amm2", "property": "plasma frequency and Fermi velocity", "method": {"name": "r²SCAN", "program": "The DFT code and BoltzTraP2 26.3.1", "known_error": "In our tests on 28 metals, its plasma frequencies missed the measured ones by 13% in the median and were mostly too high, most of all in the magnets Fe and FeSn, at 1.7 and 2.6 times the measured."}, "notes": ["BoltzTraP2 interpolated the bands from 1442 irreducible k-points. The sums over the Fermi surface are at 300 K, without spin–orbit coupling, averaged over magnetic domains. The plasma frequency is Drude's, unscreened. All electrons are taken to have one mean free path λ, which isn't calculated. Correlations that make electrons heavier are left out.", "These are the figures of the magnetic order that is given, and can change much with that order.", "The remaining notes are on the crystal's structure and ground state.", "r²SCAN puts the magnetic metals Cr, Fe and Co too low in energy beside many of their compounds, so one that has been made can seem unstable, most of all where that element is among its competing phases."], "caution": "The crystal's structure or ground state is in some doubt; see the notes after the results.", "structure": {"cell": {"a": 7.207, "b": 4.215, "c": 10.156}, "sites": [["Sc", "2a", 0, 0, 0], ["Sc", "2b", 0.5, 0, 0.1378], ["Co", "2a", 0, 0, 0.2747], ["Cu", "2b", 0.5, 0, 0.8556], ["In", "4c", 0.2007, 0, 0.7058], ["In", "4c", 0.2945, 0, 0.4263]], "relaxed_in": "r²SCAN", "starting_structure": "a calculated one from the Open Quantum Materials Database"}, "values": {"plasma_frequency_eV": 2.71, "rms_fermi_velocity_1e5_m_per_s": 3.45, "resistivity_times_mean_free_path_1e-16_ohm_m2": 25.3, "lowest_plasma_frequency_eV": 2.31, "highest_plasma_frequency_eV": 2.89, "resistivity_times_mean_free_path_along_best_axis_1e-16_ohm_m2": 21.5, "resistivity_times_mean_free_path_along_worst_axis_1e-16_ohm_m2": 33.9}, "ground_state": {"method": "r²SCAN", "program": "dft", "energy_above_hull_meV_per_atom": 72, "magnetic_order": "antiferromagnetic"}, "notes_on_the_results": {"notes": ["The plasma frequency is 2.89 eV along b, 2.87 along c and 2.31 along a, with a root mean square of 2.71. On their own k-mesh, these sums have 0.45 states per eV and atom at the Fermi level.", "The resistivity times λ is 21.5 × 10⁻¹⁶ Ω m² along b, 23.4 along c and 33.9 along a, with a harmonic mean of 25.3.", "The remaining notes are on the crystal's structure and ground state.", "Only some starts reach its moments, and DFT often gives such a metal moments that the real one lacks, so this one's may not be real."]}, "run_times": {"this_property": ["r²SCAN single point with band energies, 9 runs (16 atoms, 320 k-points, spin-polarised): from 95 s (bands at 84 k-points) to 4.1 min (bands at 480 k-points) on 16 vCPUs, summing to 28 min.", "BoltzTraP2, band interpolation and Boltzmann transport, 4 runs (16 atoms, 16 bands): from 2 s (84 irreducible k-points) to 13 s (1,442 irreducible k-points) on 4 vCPUs (AMD EPYC), summing to 24 s.", "Together these used 7.4 vCPU-hours."]}}